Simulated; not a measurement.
{"material": "amorphous SiO₂/largely crystalline HfO₂ with an oxide layer of 75% Dy and 25% Al", "family": "dipole layers between amorphous silica and largely crystalline hafnia", "design": {"dopant": "Dy", "codopant": "Al", "share": 25}, "added_cations_1e14_per_cm2": {"Al": 1.81, "Dy": 5.44}, "method": "Learned potentials made this structure. NEP89 quenched the two films, and PET-MAD relaxed them, and then, with every mass set to 25 u, melted the middle of the stack at 5000 K, held it at 3200 K for 4.5 ps, cooled it to 1400 K in 9 ps and then to 100 K, and relaxed it. r²SCAN in our DFT code at 500 eV (PAW, Γ point, dipole correction) then relaxed it for up to 12 steps, towards 0.12 eV/Å. Atoms tagged 0 stayed where the potentials put them, and those tagged 2 moved as one body. The undoped stacks' and crystalline oxides' values were calculated beforehand in our DFT code, with the same PAW files. A threshold shift is the vacuum step of a blank, which is the same stack with a layer of HfO₂, less this stack's. The learned potential is poor for open 4f shells, so it melted Y in place of Dy, and only the DFT relaxation tells the two apart. There Dy is trivalent, with its 4f electrons held in the core, so their levels are left out of the gap.", "check_against_measurements": "This method missed its check: for six elements, differences between mean shifts were 0.32 V off, where 0.25 was allowed and predicting no change gives 0.44. That supports a large change's direction, and not its size. The other quantities are unchecked. Measured with Al alone, in other stacks: +40 mV for each 10¹⁴/cm² (Suarez-Segovia et al., IEEE Electron Device Letters), and +0.12 V for 0.56 nm of its oxide (Zheng et al., IEEE Transactions on Electron Devices, 2022). Measured with Dy alone, in other stacks: about −0.25 V from a 1 nm cap, of which an unknown share reached the interface (Van Elshocht et al., Journal of Vacuum Science and Technology B 27, 209, 2009).", "limits": "There is no silicon channel, gate metal or fixed charge, and the layer was put at the interface by hand. The potentials have no explicit long-range electrostatics. PET-MAD's energies favour large dipoles more than r²SCAN's do, so it probably exaggerates differences between layers. The slab's free faces can set its gap. The melt's height is fixed by an assumed volume for each oxide, which the added thickness mostly repeats.", "note": "This is one small glass. Its step scatters from glass to glass by 0.6 to 1.2 V, depending on the layer, so only the mean of many is a prediction. A state's shares are as our DFT code divides it among the atoms, and another division would give other shares.", "caution": "Some of these results are doubtful; see the notes after them.", "zero_of_the_shifts": "The blank only adds HfO₂ to HfO₂, which should shift nothing, yet its vacuum step lies 0.26 ± 0.05 V from that of the stack with no layer, for an unknown cause. So the zero of these shifts is unsure by about that much, and those from the blank were mostly more negative than the measured ones.", "threshold_shift_of_all_cells_V": {"mean": -0.287, "standard_error": 0.082, "cells": 128, "mean_from_the_stack_with_no_layer": -0.023}, "r2SCAN": {"vacuum_step_hafnia_less_silica_eV": -0.872, "slab_gap_eV": 4.402, "highest_filled_state_shares": {"O": 0.95, "Si": 0.0, "Hf": 0.05, "Al": 0.0, "Dy": 0.0}, "lowest_empty_state_shares": {"O": 0.58, "Si": 0.03, "Hf": 0.26, "Al": 0.01, "Dy": 0.11}, "threshold_shift_V": 0.098, "largest_force_left_eV_per_angstrom": 0.051, "dopants": {"Al": {"effective_coordination_number": 4.47, "oxygen_bond_angstrom": 1.814, "share_of_its_oxygens_on_Si": 0.25, "share_of_its_oxygens_on_Hf": 0.62}, "Dy": {"effective_coordination_number": 4.98, "oxygen_bond_angstrom": 2.261, "share_of_its_oxygens_on_Si": 0.42, "share_of_its_oxygens_on_Hf": 0.62}}, "Si_O_Si_bridges": 42, "oxygens_on_one_Si": 12, "O_O_bonds": 0}, "structure_from_the_learned_potentials": {"cell_angstrom": [10.5, 10.5, 29.0], "elements": "O O O O O O Si O O O O Si O Si O O O O O O Si Si O O O Si O O Si Si O O Si O O O Si Si O O O Si O Si O Si O O O O O Si Si Si O O Si Si O Si O Si O Si O O O Si O O O Si O O O Hf O O O Hf Hf Hf O O O Hf Hf O O O O O O O O O O O Hf O O Hf O Hf O Hf O O Hf Hf O O Hf O O Hf Hf Hf O O O O O Hf Hf Hf O O O O O O Hf O O O Hf Hf O O Hf Hf O O O O O O O O O Al O Dy Dy Dy Dy O Al O Dy O Dy O", "tags": "10001101011011010100010001101011110100110100101110011000110110110010001012112222121121221212222111111221211221212112211222212111121221121112221211111111111111111111", "positions_angstrom": [[10.022, 3.739, 11.54], [0.661, 9.747, 8.168], [6.392, 0.08, 5.903], [7.056, 6.276, 7.793], [9.515, 0.922, 12.011], [6.74, 4.459, 9.874], [3.548, 4.322, 8.415], [1.515, 0.617, 12.963], [1.014, 5.761, 5.545], [1.047, 9.817, 10.729], [2.776, 5.367, 14.479], [2.032, 4.522, 5.844], [4.228, 7.316, 12.474], [6.794, 9.326, 9.955], [0.21, 8.219, 6.05], [8.957, 2.239, 9.517], [8.786, 9.761, 6.893], [3.656, 5.366, 9.59], [6.623, 9.384, 8.317], [3.448, 2.837, 9.062], [7.683, 5.137, 8.724], [5.303, 8.505, 12.348], [4.848, 4.446, 7.445], [6.923, 8.059, 5.968], [3.56, 4.6, 5.192], [10.431, 5.562, 9.273], [0.104, 5.776, 13.135], [0.083, 6.417, 7.956], [1.838, 9.63, 9.282], [8.781, 2.547, 7.917], [7.782, 8.105, 10.458], [0.785, 5.961, 10.663], [0.638, 0.608, 11.635], [6.717, 7.836, 12.815], [0.452, 0.403, 5.79], [2.048, 4.236, 12.311], [10.4, 6.648, 6.346], [6.131, 1.59, 6.47], [0.382, 4.012, 9.177], [9.303, 7.884, 12.589], [1.228, 3.154, 5.395], [0.587, 4.872, 11.94], [7.602, 1.926, 7.03], [0.953, 1.858, 6.356], [2.491, 8.19, 9.34], [5.069, 4.354, 5.839], [8.889, 5.767, 9.644], [5.399, 8.992, 10.772], [7.563, 2.796, 11.801], [2.431, 1.623, 6.965], [10.278, 2.245, 7.41], [10.32, 2.869, 10.176], [7.865, 1.151, 11.799], [3.51, 1.493, 8.158], [5.62, 2.829, 5.518], [5.017, 1.381, 7.624], [7.95, 7.297, 11.886], [6.904, 4.326, 11.528], [8.871, 6.285, 5.86], [2.128, 3.971, 13.963], [0.943, 1.806, 10.545], [7.275, 6.494, 6.201], [7.846, 5.666, 11.946], [10.472, 7.339, 13.574], [2.263, 4.556, 7.456], [8.531, 4.134, 7.785], [7.322, 0.269, 10.538], [10.399, 9.663, 6.722], [6.222, 5.468, 5.446], [3.064, 0.186, 8.967], [0.644, 3.464, 14.397], [7.186, 9.444, 6.782], [0.054, 1.311, 15.77], [3.996, 10.314, 23.796], [3.952, 1.52, 20.133], [9.056, 7.967, 19.299], [9.233, 2.668, 21.794], [7.493, 7.874, 23.75], [7.499, 10.317, 23.798], [5.744, 3.915, 23.378], [5.72, 2.32, 19.645], [7.495, 1.257, 22.273], [1.7, 9.392, 16.113], [0.68, 9.184, 19.025], [3.994, 2.621, 23.745], [9.326, 2.205, 19.646], [3.999, 6.502, 22.272], [9.246, 0.138, 21.984], [6.38, 9.38, 15.978], [3.993, 5.065, 23.804], [0.56, 1.473, 20.23], [2.239, 2.661, 21.793], [0.499, 5.061, 23.808], [9.241, 7.915, 21.793], [5.748, 0.138, 21.981], [7.491, 1.57, 20.176], [9.33, 6.469, 17.924], [5.494, 7.128, 17.879], [2.268, 2.364, 19.517], [4.008, 6.632, 20.124], [0.392, 6.792, 20.1], [5.748, 9.166, 23.37], [5.742, 2.665, 21.79], [1.411, 2.788, 16.295], [7.494, 5.066, 23.808], [4.835, 2.465, 16.325], [7.181, 9.288, 19.06], [0.489, 2.619, 23.749], [9.243, 3.916, 23.383], [8.629, 5.979, 16.051], [5.747, 5.386, 21.988], [5.897, 1.433, 17.833], [7.496, 6.505, 22.278], [2.94, 2.828, 14.878], [10.029, 7.115, 15.139], [2.25, 9.163, 23.371], [0.5, 6.499, 22.276], [5.653, 8.042, 19.661], [2.164, 4.324, 19.377], [2.255, 7.91, 21.786], [7.488, 2.623, 23.751], [4.003, 7.872, 23.744], [9.247, 5.389, 21.996], [2.319, 8.092, 19.636], [3.996, 1.252, 22.271], [0.577, 5.356, 18.64], [1.002, 4.689, 16.774], [7.524, 6.946, 20.11], [9.099, 1.086, 18.023], [0.504, 7.87, 23.742], [5.614, 4.107, 19.084], [2.247, 5.383, 21.986], [9.247, 9.168, 23.376], [3.34, 2.909, 17.561], [2.199, 6.813, 18.011], [0.497, 10.31, 23.801], [7.478, 0.016, 17.389], [0.313, 10.276, 17.293], [3.957, 9.148, 19.446], [2.244, 0.135, 21.982], [0.495, 1.251, 22.275], [2.245, 3.915, 23.378], [1.395, 1.454, 17.9], [5.748, 7.914, 21.786], [5.628, 4.484, 12.469], [5.174, 4.341, 15.963], [4.606, 0.887, 15.123], [6.859, 6.637, 15.498], [4.162, 7.484, 15.461], [9.091, 9.125, 17.377], [4.967, 9.68, 13.396], [6.166, 0.136, 14.584], [1.406, 8.063, 13.634], [2.826, 10.084, 14.28], [4.115, 5.301, 18.24], [8.99, 2.263, 14.587], [2.935, 6.821, 10.798], [7.277, 0.674, 13.22], [5.706, 7.778, 16.256], [9.769, 3.928, 18.985], [2.01, 7.096, 15.764], [8.589, 4.164, 15.486], [5.048, 5.691, 14.192], [7.344, 1.191, 15.655]]}, "structure_after_r2SCAN": {"cell_angstrom": [10.5, 10.5, 29.0], "elements": "O O O O O O Si O O O O Si O Si O O O O O O Si Si O O O Si O O Si Si O O Si O O O Si Si O O O Si O Si O Si O O O O O Si Si Si O O Si Si O Si O Si O Si O O O Si O O O Si O O O Hf O O O Hf Hf Hf O O O Hf Hf O O O O O O O O O O O Hf O O Hf O Hf O Hf O O Hf Hf O O Hf O O Hf Hf Hf O O O O O Hf Hf Hf O O O O O O Hf O O O Hf Hf O O Hf Hf O O O O O O O O O Al O Dy Dy Dy Dy O Al O Dy O Dy O", "tags": "10001101011011010100010001101011110100110100101110011000110110110010001012112222121121221212222111111221211221212112211222212111121221121112221211111111111111111111", "positions_angstrom": [[9.968, 3.82, 11.545], [0.661, 9.747, 8.168], [6.392, 0.08, 5.903], [7.056, 6.276, 7.793], [9.486, 0.982, 11.96], [6.723, 4.478, 9.873], [3.548, 4.322, 8.415], [1.473, 0.682, 12.974], [1.014, 5.761, 5.545], [1.021, 9.892, 10.717], [2.687, 5.627, 14.404], [2.032, 4.522, 5.844], [4.08, 7.516, 12.435], [6.752, 9.396, 9.937], [0.21, 8.219, 6.05], [8.957, 2.277, 9.526], [8.786, 9.761, 6.893], [3.662, 5.379, 9.577], [6.623, 9.384, 8.317], [3.448, 2.837, 9.062], [7.683, 5.137, 8.724], [5.206, 8.654, 12.281], [4.848, 4.446, 7.445], [6.923, 8.059, 5.968], [3.56, 4.6, 5.192], [10.399, 5.59, 9.273], [-0.026, 5.96, 13.088], [0.083, 6.417, 7.956], [1.828, 9.647, 9.295], [8.781, 2.547, 7.917], [7.683, 8.127, 10.391], [0.701, 6.056, 10.647], [0.618, 0.671, 11.64], [6.571, 7.864, 12.73], [0.452, 0.403, 5.79], [1.989, 4.462, 12.26], [10.4, 6.648, 6.346], [6.131, 1.59, 6.47], [0.376, 4.051, 9.191], [9.163, 8.045, 12.489], [1.228, 3.154, 5.395], [0.474, 5.006, 11.942], [7.602, 1.926, 7.03], [0.953, 1.858, 6.356], [2.454, 8.196, 9.366], [5.069, 4.354, 5.839], [8.86, 5.79, 9.639], [5.336, 9.12, 10.715], [7.527, 2.876, 11.855], [2.431, 1.623, 6.965], [10.278, 2.245, 7.41], [10.306, 2.927, 10.203], [7.847, 1.211, 11.793], [3.51, 1.493, 8.158], [5.62, 2.829, 5.518], [5.017, 1.381, 7.624], [7.839, 7.367, 11.828], [6.855, 4.402, 11.53], [8.871, 6.285, 5.86], [2.044, 4.225, 13.91], [0.947, 1.892, 10.584], [7.275, 6.494, 6.201], [7.81, 5.738, 11.93], [10.312, 7.527, 13.494], [2.263, 4.556, 7.456], [8.531, 4.134, 7.785], [7.3, 0.326, 10.532], [10.399, 9.663, 6.722], [6.222, 5.468, 5.446], [3.064, 0.186, 8.967], [0.537, 3.734, 14.284], [7.186, 9.444, 6.782], [-0.241, 1.653, 15.683], [3.69, 10.696, 23.658], [3.652, 1.881, 20.011], [8.789, 8.315, 19.17], [8.927, 3.049, 21.656], [7.186, 8.256, 23.612], [7.192, 10.699, 23.66], [5.438, 4.297, 23.24], [5.419, 2.685, 19.524], [7.189, 1.638, 22.135], [1.418, 9.612, 16.04], [0.385, 9.531, 18.926], [3.688, 3.003, 23.607], [9.031, 2.574, 19.507], [3.693, 6.883, 22.134], [8.94, 0.519, 21.846], [6.194, 9.69, 15.894], [3.687, 5.446, 23.666], [0.257, 1.845, 20.084], [1.933, 3.043, 21.655], [0.193, 5.443, 23.67], [8.934, 8.297, 21.655], [5.442, 0.52, 21.843], [7.191, 1.942, 20.038], [9.076, 6.802, 17.805], [5.168, 7.459, 17.742], [1.982, 2.71, 19.383], [3.71, 6.984, 19.99], [0.102, 7.132, 19.97], [5.442, 9.548, 23.232], [5.435, 3.046, 21.652], [1.184, 3.093, 16.198], [7.188, 5.448, 23.67], [4.595, 2.71, 16.175], [6.856, 9.659, 18.942], [0.183, 3.001, 23.611], [8.936, 4.298, 23.245], [8.354, 6.31, 15.968], [5.441, 5.767, 21.85], [5.581, 1.726, 17.753], [7.189, 6.886, 22.14], [2.798, 3.089, 14.846], [9.795, 7.36, 15.04], [1.943, 9.545, 23.233], [0.193, 6.88, 22.138], [5.354, 8.383, 19.52], [1.903, 4.674, 19.254], [1.949, 8.292, 21.648], [7.182, 3.005, 23.613], [3.696, 8.254, 23.606], [8.941, 5.771, 21.858], [2.041, 8.449, 19.511], [3.689, 1.634, 22.133], [0.339, 5.711, 18.504], [0.858, 5.048, 16.637], [7.233, 7.317, 19.966], [8.82, 1.428, 17.911], [0.198, 8.251, 23.604], [5.368, 4.477, 18.985], [1.941, 5.765, 21.848], [8.94, 9.55, 23.238], [3.107, 3.238, 17.462], [1.927, 7.15, 17.911], [0.191, 10.692, 23.663], [7.186, 0.378, 17.323], [0.057, 10.576, 17.156], [3.667, 9.502, 19.306], [1.938, 0.517, 21.844], [0.188, 1.633, 22.137], [1.939, 4.297, 23.24], [1.172, 1.731, 17.766], [5.442, 8.296, 21.648], [5.57, 4.622, 12.452], [5.008, 4.577, 15.834], [4.377, 1.078, 15.002], [6.572, 6.954, 15.418], [3.878, 7.918, 15.313], [8.812, 9.462, 17.286], [4.926, 9.853, 13.306], [5.98, 0.392, 14.488], [1.245, 8.229, 13.582], [2.763, 10.083, 14.273], [3.83, 5.598, 18.131], [8.696, 2.575, 14.515], [2.868, 6.793, 10.798], [7.253, 0.754, 13.218], [5.422, 8.126, 16.14], [9.556, 4.24, 18.762], [1.76, 7.288, 15.684], [8.385, 4.508, 15.387], [4.938, 5.941, 14.103], [6.978, 1.618, 15.56]]}, "notes_on_the_results": {"known_limit": "Where our DFT code holds a lanthanide's 4f shell in the core, it uses pslibrary's PAW files with an added f projector. That projector was set by agreement with VASP, so a repeat in VASP isn't wholly independent. "}, "run_times": ["melt and quench of 2 cells with the learned potential PET-MAD, 64 runs (164 atoms): 2,226 to 5,604 s each on 4 vCPUs (AMD EPYC, Intel Xeon).", "r²SCAN relaxation in our DFT code, 128 runs (164 atoms): 126 to 999 s each on 16 vCPUs (AMD EPYC, Intel Xeon).", "HSE06 single point in our DFT code, 4 runs (164 atoms): 630 to 1,630 s each on 16 vCPUs (AMD EPYC, Intel Xeon)."]}